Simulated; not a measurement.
{"formula": "BaSi(PO4)2", "space_group": "C2/m", "property": "point defect", "of": {"defect": "N on O's site", "site": ["O", "8j", 0.0233, 0.2478, 0.3348]}, "method": {"name": "HSE06 supercell at one k-point, with the atoms held where r²SCAN left them after a search in PBEsol, and corrected for its size", "program": "VASP 6.6.1, with our DFT code for the band gap and the permittivities, and pydefect 0.10.1 for the correction", "known_error": "Only two deep acceptors' levels were checked, which were 0.06 and 0.13 eV deeper than measured."}, "notes": ["Only the nearest neighbours are listed, so longer bonds may be left out.", "The remaining notes are on the crystal's structure and ground state.", "The gap in r²SCAN is typically 20 to 30% too narrow, by our tests."], "caution": "Some of these results are doubtful; see the notes after them.", "structure": {"cell": {"a": 7.902, "b": 4.974, "c": 7.658, "beta": 94.73}, "sites": [["Ba", "2a", 0, 0, 0], ["Si", "2c", 0, 0, 0.5], ["P", "4i", 0.3658, 0, 0.6909], ["O", "4i", 0.2171, 0, 0.5524], ["O", "4i", 0.3203, 0, 0.8793], ["O", "8j", 0.0233, 0.2478, 0.3348]], "relaxed_in": "r²SCAN", "starting_structure": "a calculated one from the Open Quantum Materials Database"}, "values": {"host_band_gap_eV": 7.39, "stable_charges": [0, -1], "further_charges_may_be_stable": true, "transition_levels": [{"charges": "0/-1", "above_valence_band_eV": 2.72, "below_conduction_band_eV": 4.67}]}, "ground_state": {"method": "r²SCAN", "program": "our DFT code", "energy_above_hull_meV_per_atom": 0, "magnetic_order": "none"}, "notes_on_the_results": {"notes": ["Charges from +1 to −1 were calculated, in a supercell of 96 atoms whose images lie 10.5 Å apart. There, at one mean-value k-point, away from Γ, VASP relaxed ten defect structures with PBEsol, and then, with r²SCAN, the best at each charge that the defect held. A relaxation stops, often at its first step in the second functional, once it is predicted to gain under 4 meV more in the first or 8 meV in the second, and that gain is counted. One that runs out of steps may have up to 50 meV left. The size correction (after Kumagai and Oba) uses a static permittivity of 7.1 to 9.3 by axis. Of three sites it is on the one that is lowest at a charge of −1, by 0.40 and 0.44 eV in PBEsol. Its other charges were started only there, and on another site its levels may differ.", "VASP then ran HSE06 on three of the defect's structures and on the perfect cell, with the atoms held. Those are the states that were stable in r²SCAN or might become so, and the hybrid hasn't tested any other charge. The valence-band top is the perfect cell's highest level, moved by r²SCAN's step from its k-point to the true top, and the gap of 7.4 eV is HSE06's by our DFT code.", "The study in r²SCAN has these doubts. At a charge of +1, but for the move of the valence-band top to HSE06's, holes are bound hardly more deeply than in the perfect crystal, if at all, and may lie on the host. So that charge isn't counted. Whether a charge more positive than 0 is stable isn't known, since that turns on an energy that this method can't give. The hybrid ran only on its structures, so a level beside a charge of +1 isn't settled here either.", "As the Fermi level rises through the gap, the defect's charge goes from 0 to −1. (0/−1) lies 2.72 eV above the valence-band top and 4.67 eV below the conduction-band bottom. No positive state was found to be stable in the gap (though the crossing (+1/0) lies only 0.20 eV inside the valence band).", "Counting from the valence-band top, the study from r²SCAN's energies, in the same gap, has (+1/0) at 0.37 eV; (0/−1) at 2.82 eV. Not all of that study's levels are settled.", "At a charge of −1, it has 1 P at 1.54 Å and 1 Si at 1.73 Å, where O had 1 P at 1.55 Å and 1 Si at 1.79 Å. At a charge of 0, with one unpaired electron and 77% of the atoms' spin on one N, it has 1 P at 1.63 Å and 1 Si at 1.82 Å, where O had 1 P at 1.55 Å and 1 Si at 1.79 Å.", "At a charge of +1, HSE06 leaves a force of 1.6 eV/Å, net of any in the perfect cell, on an atom of a localised state that misses being stable by 0.20 eV, so that state might gain up to some tenths of an eV by relaxing.", "HSE06 often makes so wide a gap too narrow, by a few tenths of an eV or, in the widest, by over 2 eV, so levels may lie further from one edge or both than is given, and one just inside the true gap may be missed."]}, "run_times": {"this_property": ["Our DFT code, r²SCAN single point (12 atoms, 64 k-points): 7 s on 4 vCPUs (AMD EPYC).", "Our DFT code, HSE06 single point with band energies (12 atoms, 36 k-points, bands at 2 k-points): 30 s on 16 vCPUs (AMD EPYC).", "Our DFT code, r²SCAN single point with band energies (12 atoms, 147 k-points, bands at 4 k-points): 12 s on 4 vCPUs (AMD EPYC).", "Our DFT code, r²SCAN DFPT Γ-point phonons, permittivity and Born charges with their ground state (12 atoms, 64 k-points, further k-points of its own for the field's response): 18 s on 16 vCPUs (AMD EPYC).", "pydefect, finite-size charge corrections, 12 runs: 2 to 3 s each on 4 vCPUs (AMD EPYC), summing to 30 s.", "Its runs, timed or not, include those on the perfect crystal, and the semilocal search for the defect's structures."]}}